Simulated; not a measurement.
{"formula": "BiVO(PO4)", "space_group": "P-1", "property": "effective masses", "method": {"name": "r²SCAN+U without spin–orbit coupling or phonons, as the bare bands' conductivity masses, averaged over each edge's carriers at 300 K", "program": "The DFT code and BoltzTraP2 26.3.1"}, "notes": ["A carrier's mass is the harmonic mean over directions.", "The distance to the next band is the least at one k-point, among the states within 0.1 eV of the edge.", "Spin–orbit coupling on its heavy atoms can change the masses markedly.", "The moments are held in their order, which a real crystal may have lost at 300 K. Another order, even of nearly the same energy, can halve or double a heavy mass.", "Values are capped at 50 mₑ. A heavier mass is only rough, and the interpolation's noise can make it far too light.", "These masses can depend strongly on the U, and with the same U two codes differed by a quarter in one of our tests. Real carriers in such a crystal may hop as small polarons, which are left out.", "Coordinates of k are in the reciprocal axes of the conventional cell.", "The remaining notes are on the crystal's structure and ground state.", "In our tests on oxides, the gap in r²SCAN with a U missed measured ones by 0.5 eV on average, and was about as often too wide as too narrow.", "With spin–orbit coupling a gap in r²SCAN+U is usually too narrow, so it needn't be nearer the real one than the gap without.", "r²SCAN+U can choose the wrong magnetic order, or give one to a crystal that really has none."], "caution": "Some of these results are doubtful; see the notes after them.", "structure": {"cell": {"a": 5.34, "b": 6.65, "c": 6.715, "alpha": 110.56, "beta": 106.6, "gamma": 98.07}, "sites": [["Bi", "2i", 0.1093, 0.2748, 0.0474], ["V", "2i", 0.3279, 0.863, 0.7292], ["P", "2i", 0.3383, 0.3198, 0.6181], ["O", "2i", 0.1058, 0.2754, 0.3952], ["O", "2i", 0.2384, 0.168, 0.7249], ["O", "2i", 0.262, 0.9973, 0.0456], ["O", "2i", 0.4022, 0.7215, 0.4199], ["O", "2i", 0.4004, 0.5683, 0.7859]], "relaxed_in": "r²SCAN+U (U = 1 eV on V)", "starting_structure": "a calculated one from the Open Quantum Materials Database"}, "values": {"electron_mass_mₑ": 1.7, "electron_masses_by_direction_mₑ": {"at 13° from [1−10]": 1.3, "at 22° from [110]": 1.6, "at 16° from c": 2.5}, "electron_density_of_states_mass_mₑ": 2.5, "effective_density_of_conduction_states_at_300_K_per_cm3": 9.8e+19, "conduction_bottom_at": "near k = (0.46, 0.27, −0.3)", "distance_to_the_next_conduction_band_of_its_spin_eV": 0.73, "hole_mass_mₑ": "over 50", "hole_masses_by_direction_mₑ": {"at 3° from [111]": 28, "at 22° from a": "over 50", "at 9° from [01−1]": "over 50"}, "hole_density_of_states_mass_mₑ": 32, "effective_density_of_valence_states_at_300_K_per_cm3": 4.6e+21, "valence_top_at": "zone-boundary point k = (0, 0.5, 0)", "distance_to_the_next_valence_band_of_its_spin_eV": 0.01}, "ground_state": {"method": "r²SCAN+U", "program": "dft", "energy_above_hull_meV_per_atom": 67, "magnetic_order": "antiferromagnetic"}, "notes_on_the_results": {"notes": ["The valence band comes within 0.02 eV of its top at a point near k = (0.46, 0.27, −0.3) too.", "Holes, whose edge lies at the zone-boundary point k = (0, 0.5, 0): 28.3 mₑ at 3° from [111], 66 at 22° from a and 130 at 9° from [01−1], with a harmonic mean of 52. Their band comes within 0.02 eV of that edge at a point near k = (0.46, 0.27, −0.3), where the gap counts as direct. Their density-of-states mass, with all bands and valleys, is 32.3 mₑ. At the edge's own wavevector, the next band of its spin lies 0.15 eV lower. Among the states within 0.1 eV of the edge, that vertical distance falls to about 0.01 eV."], "on_the_method": {"known_error": "We have no test on magnets or on bands as narrow as its holes', whose masses depend strongly on the functional and the U, and whose real carriers often hop as small polarons."}}, "run_times": {"this_property": ["r²SCAN+U single point with band energies, 6 runs (16 atoms, 200 k-points, spin-polarised): from 26 s (bands at 2 k-points) to 94 s (bands at 320 k-points) on 16 vCPUs (AMD EPYC), summing to 5.9 min.", "BoltzTraP2, band interpolation and Boltzmann transport (16 atoms, 10 bands, 665 irreducible k-points): 14 s on 4 vCPUs (AMD EPYC).", "Together these used 96 vCPU-minutes."]}}